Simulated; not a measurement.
{"formula": "Cu2Cr3SbS8", "space_group": "R-3m", "property": "electric field gradients and quadrupole couplings", "method": {"name": "r²SCAN", "program": "dft", "known_error": "In our tests on 74 crystals, none a known magnet or with a U, 83 quadrupole couplings lay typically 10% from the measured ones, but small ones can be far off, and in four salts with nearly degenerate d orbitals Fe's Mössbauer splittings were mostly 1.6 to 3 times too large."}, "notes": ["The gradients are for atoms at rest. Vzz is the tensor's principal value of largest size. A coupling is the size of eQVzz/h, for the isotope's tabulated quadrupole moment Q (Stone, IAEA, INDC(NDS)-0833, 2021). A site's number counts its element's sites in the structure's order.", "Spin–orbit coupling is left out, which can move the gradients at and beside Sb. In our tests it moved some heavy elements' by next to nothing, and Bi's in Bi₂Se₃ by over half.", "The gradients are those of the magnetic state, whose order, uneven filling of the orbitals or slight distortion can give a site a gradient or an asymmetry that the structure's symmetry forbids. Where it makes a site's atoms differ, the largest is given. An NQR line leaves out the hyperfine field of that order, which would split it.", "The remaining notes are on the crystal's structure and ground state.", "r²SCAN can give a metal moments that are too large, or that the real one lacks, and can choose the wrong order."], "caution": "Some of these results are doubtful; see the notes after them.", "structure": {"cell": {"a": 7.051, "c": 17.534}, "sites": [["Cu", "6c", 0, 0, 0.3702], ["Cr", "9d", 0.5, 0, 0.5], ["Sb", "3a", 0, 0, 0], ["S", "6c", 0, 0, 0.2406], ["S", "18h", 0.162, 0.838, 0.0898]], "relaxed_in": "r²SCAN", "starting_structure": "a calculated one from the Materials Project"}, "values": {"sites": {"Cu": {"Vzz_1e21_V_per_m2": 0.24, "asymmetry": 0.0, "Vzz_axis": "along c (towards a neighbouring S)", "isotope": "63Cu", "quadrupole_coupling_size_MHz": 1.27, "highest_NQR_line_MHz": 0.635}, "Cr": {"Vzz_1e21_V_per_m2": -2.06, "asymmetry": 0.1, "isotope": "53Cr", "quadrupole_coupling_size_MHz": 7.48, "highest_NQR_line_MHz": 3.75}, "Sb": {"Vzz_1e21_V_per_m2": 0.28, "asymmetry": 0.0, "isotope": "121Sb", "quadrupole_coupling_size_MHz": 3.67, "highest_NQR_line_MHz": 1.1}, "S1": {"Vzz_1e21_V_per_m2": 1.4, "asymmetry": 0.0, "isotope": "33S", "quadrupole_coupling_size_MHz": 2.35, "highest_NQR_line_MHz": 1.18}, "S2": {"Vzz_1e21_V_per_m2": 7.79, "asymmetry": 0.2, "isotope": "33S", "quadrupole_coupling_size_MHz": 13.1, "highest_NQR_line_MHz": 6.58}}}, "ground_state": {"method": "r²SCAN", "program": "dft", "energy_above_hull_meV_per_atom": 0, "magnetic_order": "antiferromagnetic"}, "notes_on_the_results": {"notes": ["By Löwdin's projections, Cu's d orbitals hold 9.74 electrons, and dxy + dx²−y² − (dxz + dyz)/2 − dz² is +0.04, with z along the axis of Vzz. These counts move charge from anions to cations, so they compare only between sites with like neighbours, and to about 0.03 electron. A positive imbalance makes Vzz more positive, but uneven p orbitals, which aren't counted, often outweigh it.", "At Cr, Sb, S1 and S2, a coarser mesh of k-points may change the gradient by up to a quarter, or by 0.04 × 10²¹ V/m² where it is small.", "The remaining notes are on the crystal's structure and ground state.", "The ground state's bands, in r²SCAN, touch or overlap only slightly, and that functional can close a real gap."]}, "run_times": {"this_property": ["r²SCAN single point with electric field gradients, 2 runs (28 atoms, spin-polarised): 26 s (108 k-points) and 49 s (242 k-points) on 16 vCPUs (AMD EPYC).", "r²SCAN single point (28 atoms, 196 k-points, spin-polarised): 30 s on 16 vCPUs (AMD EPYC).", "Together these used 28 vCPU-minutes."]}}